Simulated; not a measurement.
{"formula": "Mn3Ge", "space_group": "I4/mmm", "property": "surface energy and work function", "of": {"face": "(1 0 1)", "termination": "half a plane of Mn, with Mn at 0.83 Å and Ge at 1.67 Å beneath it as cut"}, "method": {"name": "r²SCAN on a slab", "program": "dft", "known_error": "In our r²SCAN tests on four faces of Fe and Ni, work functions were 0.25 to 1.0 eV too low, and Fe's mean surface energy matched measurement; other magnets' are untested."}, "notes": ["The slab was started in the crystal's magnetic order, and no other was tried at the face.", "The surface stress is rough: in our test on one face of a metal, it went from 0.8 to 1.9 N/m with the mesh and the thickness.", "The moments are sizes, for each element's outermost atoms, however deep those lie. Each is within a sphere whose radius is about 0.4 of its atom's shortest bond, so a change in that bond at the face changes the value by that alone.", "The cut leaves half of one plane on each side, and a face that ends in a whole plane can have very different values.", "The cut breaks 39.0 Mn–Mn (2.62 to 2.65 Å) and 26.0 Mn–Ge (2.62 to 2.65 Å) bonds per nm², for the two new faces together.", "The slab is bare and stoichiometric. A learned potential (PET-OMat) chose its cut and starting positions, from which r²SCAN relaxed it. A reconstruction may have been missed, and no other thickness was tried.", "The remaining notes are on the crystal's structure and ground state.", "r²SCAN can give a metal moments that are too large, or that the real one lacks, and can choose the wrong order.", "r²SCAN's large moments on Mn made several metals' volumes over 5% too large in our tests."], "structure": {"cell": {"a": 3.754, "c": 7.286}, "sites": [["Mn", "2a", 0, 0, 0], ["Mn", "4d", 0, 0.5, 0.25], ["Ge", "2b", 0, 0, 0.5]], "relaxed_in": "r²SCAN", "starting_structure": "a calculated one from the Open Quantum Materials Database", "slab": {"atoms": 32, "thickness_A": 13.3, "surface_cell": {"a": 4.51, "b": 6.97, "gamma": 101.4}}}, "values": {"surface_energy_J_per_m2": 1.87, "work_function_eV": 4.11, "tensile_surface_stress_averaged_over_directions_N_per_m": 0.0, "outer_atoms_move_out_from_slab_middle_A": {"Mn": 0.16}, "moment_within_spheres_of_topmost_atoms_μB": {"Mn": 4.11}, "their_moment_within_spheres_in_the_crystal_μB": {"Mn": 3.6}}, "ground_state": {"method": "r²SCAN", "program": "dft", "energy_above_hull_meV_per_atom": 0, "magnetic_order": "ferrimagnetic"}, "notes_on_the_results": {"notes": ["Another cut of this face gives 1.75 J/m², as the mean of its two sides.", "Another cut of this face gives 1.72 J/m², as the mean of its two sides."]}, "run_times": {"this_property": ["The learned potential PET-OMat, first guess at the structure, which DFT may not use (4 atoms): 9 s on 4 vCPUs (AMD EPYC).", "The learned potential PET-OMat, screening and relaxations of candidate slabs, 3 runs (at most 96 atoms): from 22 s (1 face) to 80 s (13 faces) on 16 vCPUs, summing to 2.3 min.", "r²SCAN relaxation in a fixed cell, 5 runs (spin-polarised, cell with vacuum): from 33 s (12 atoms, 100 k-points, 7 steps) to 2.9 min (32 atoms, 50 k-points, 8 steps) on 16 vCPUs (AMD EPYC), summing to 7.3 min.", "r²SCAN single point, 7 runs (spin-polarised): from 25 s (12 atoms, 225 k-points, cell with vacuum) to 2.7 min (32 atoms, 105 k-points, cell with vacuum) on 16 vCPUs (AMD EPYC), summing to 8.9 min.", "r²SCAN single point, 3 runs (4 atoms, spin-polarised): from 52 s (4,050 k-points) to 95 s (4,092 k-points) on 4 vCPUs (AMD EPYC), summing to 3.5 min.", "Together these used 5.2 vCPU-hours.", "These runs were for 5 cuts of its faces together."]}}